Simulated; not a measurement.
{"formula": "Sc2Ni2Al", "space_group": "C2/c", "property": "electric field gradients and quadrupole couplings", "method": {"name": "r²SCAN", "program": "our DFT code", "known_error": "In our tests on 74 crystals, 83 quadrupole couplings of various elements lay typically 10% from the measured ones, and within 25% four times in five, though small ones can be far off."}, "notes": ["The gradients are for atoms at rest. Vzz is the tensor's principal value of largest size. A coupling is the size of eQVzz/h, for the isotope's tabulated quadrupole moment Q (Stone, IAEA, INDC(NDS)-0833, 2021).", "The gradient at Ni is less sure than the known error says. In our repeats of gradients over 0.3 × 10²¹ V/m² that passed our other checks, our DFT code's and VASP's sizes differed by over a quarter at 17 of 48 sites of Ni and 12 of 44 of Ir, against 4% of all others."], "caution": "Some of these results are doubtful; see the notes after them.", "values": {"sites": {"Sc": {"Vzz_1e21_V_per_m2": 2.18, "asymmetry": 0.54, "isotope": "45Sc", "quadrupole_coupling_size_MHz": 11.6, "highest_NQR_line_MHz": 2.41}, "Ni": {"Vzz_1e21_V_per_m2": 4.28, "asymmetry": 0.22, "isotope": "61Ni", "quadrupole_coupling_size_MHz": 16.8, "highest_NQR_line_MHz": 8.45}, "Al": {"Vzz_1e21_V_per_m2": -1.73, "asymmetry": 0.52, "Vzz_axis": "at 12° to its shortest bond (to Ni)", "isotope": "27Al", "quadrupole_coupling_size_MHz": 6.14, "highest_NQR_line_MHz": 1.76}}}, "structure": {"cell": {"a": 8.921, "b": 5.015, "c": 7.412, "beta": 104.69}, "sites": [["Sc", "8f", 0.1487, 0.1594, 0.1475], ["Ni", "8f", 0.1339, 0.3575, 0.5009], ["Al", "4e", 0, 0.6587, 0.25]], "relaxed_in": "r²SCAN", "starting_structure": "a calculated one from the Alexandria database"}, "ground_state": {"method": "r²SCAN", "program": "our DFT code", "energy_above_hull_meV_per_atom": 9, "magnetic_order": "none"}, "notes_on_the_results": {"notes": ["By Löwdin's projections, Al's p orbital along the axis of Vzz holds 0.98 electrons, and the two across it 0.96 each on average. These counts move charge from anions to cations, so they compare only between sites with like neighbours, and to about 0.03 electron. In our tests an imbalance of under 0.2 electron followed the gradient poorly.", "At Sc and Ni, a coarser mesh of k-points may change the gradient by up to a quarter, or by 0.04 × 10²¹ V/m² where it is small.", "The remaining notes are on the crystal's structure and ground state.", "The crystal lies 9 meV per atom above another structure of this formula, one built by analogy with a form of Lu₂Ni₂Al, in space group Immm."]}, "run_times": {"this_property": ["Our DFT code, r²SCAN single point with electric field gradients, 2 runs (10 atoms): 25 s (1,183 k-points) and 47 s (2,560 k-points) on 16 vCPUs (AMD EPYC).", "Our DFT code, r²SCAN single point (10 atoms, 576 k-points): 17 s on 16 vCPUs (AMD EPYC).", "Together these used 24 vCPU-minutes."]}}